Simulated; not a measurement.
{"formula": "YPO4", "space_group": "P6_222", "property": "refractive index and optical absorption", "method": {"name": "r²SCAN by independent particles, moved to HSE06's gap, without excitons, local fields, phonons or spin–orbit coupling", "program": "dft", "known_error": "In our tests on 54 crystals with direct gaps over 1.2 eV, it missed the refractive index measured below the gap by 3% on average, while Abbe numbers were about a quarter too high, and absorption near the edge was often only half the measured."}, "notes": ["The onsets share the error of HSE06's gap. In our tests on 19 crystals other than halides to which it gave over 6 eV, HSE06 missed the measured gap, mostly an edge of absorption, by 0.65 eV on average, and was usually too narrow.", "The remaining notes are on the crystal's structure and ground state.", "The gap in r²SCAN is typically 20 to 30% too narrow, by our tests."], "values": {"refractive_index_at_long_wavelengths": 1.65, "electronic_permittivity": 2.71, "refractive_index_at_589_nm": 1.66, "refractive_index_at_589_nm_by_polarisation": {"across c": 1.64, "along c": 1.69}, "birefringence_at_long_wavelengths": 0.048, "birefringence_at_589_nm": 0.051, "abbe_number": 66, "onset_of_direct_absorption_at_1_per_μm_eV": 7.73, "onset_above_band_gap_eV": 0.47, "onset_of_direct_absorption_at_10_per_μm_eV": 7.82, "direct_absorption_at_589_nm_per_μm": 0, "efficiency_of_an_ideal_solar_cell_0.5_μm_thick_by_direct_absorption_percent": 0.0}, "measured": ["Measured on YPO4 (xenotime): refractive index 1.72 (at 589 nm, mineral).", "Measured on YPO4 (xenotime, I41/amd): refractive index 1.721 (at 589 nm, in the basal plane, natural mineral).", "Measured on YPO4 (I41/amd): refractive index 1.82 (at 589 nm, along c).", "Measured on YPO4 (I41/amd): refractive index 1.72.", "Measured on YPO4 (xenotime, I41/amd): refractive index 1.721 (at 589 nm, in the basal plane).", "Measured on YPO4 (xenotime, I41/amd): refractive index 1.816 (at 589 nm, along c, natural mineral).", "Measured on YPO4 (I41/amd): refractive index 1.72 (at 589 nm, in the basal plane).", "Measured on YPO4 (xenotime, I41/amd): size of the birefringence 0.095 (at 589 nm).", "Measured on YPO4 (xenotime, I41/amd): size of the birefringence 0.096."], "structure": {"cell": {"a": 6.873, "c": 6.25}, "sites": [["Y", "3c", 0.5, 0, 0], ["P", "3d", 0.5, 0, 0.5], ["O", "12k", 0.1404, 0.4436, 0.3183]], "relaxed_in": "r²SCAN", "starting_structure": "a calculated one from the Alexandria database"}, "ground_state": {"method": "r²SCAN", "program": "dft", "energy_above_hull_meV_per_atom": 50, "magnetic_order": "none"}, "notes_on_the_results": {"notes": ["Every transition is moved up by 1.07 eV, which makes the least direct gap 7.26 eV, as in HSE06. That is also its band gap.", "The transition across r²SCAN's least direct gap, at Γ, is weak: its Kane energy 2|p|²/m is 0.01 eV, as a mean over polarisations (0.00 across c and 0.03 along c). The first transition at that point whose mean Kane energy is 1 eV or more lies 1.03 eV higher.", "Direct absorption that is under 1 per μm, but can still matter in a thick piece, begins at the least direct gap of 7.26 eV.", "Some polarisation reaches 1 per μm at 7.64 eV, and at 7.75 eV all of them do, a spread of 0.11 eV. By axis, it is first reached at 7.75 eV across c and 7.64 eV along c.", "Up to 14 eV, the mean ε₂, smoothed by 0.1 eV, has peaks of 2.9 at 9.4 eV, 3.2 at 10.4 eV and 3.0 at 12.0 eV.", "The remaining notes are on the crystal's structure and ground state.", "The crystal lies 50 meV per atom above another structure of this formula, a measured one (COD 1530427) in space group I4_1/amd."]}, "run_times": {"this_property": ["HSE06 single point with band energies (18 atoms, 3×3×3 k-mesh, bands at 4 k-points): 20 s on 16 vCPUs (AMD EPYC).", "r²SCAN single point with independent-particle optics (18 atoms, 80 k-points, 134 bands, k·p interpolation between the k-points): 53 s on 4 vCPUs (AMD EPYC).", "r²SCAN single point with independent-particle optics (18 atoms, 80 k-points, 1 k-point for the optics, 53 empty bands): 19 s on 4 vCPUs (AMD EPYC).", "Together these used 10 vCPU-minutes."]}}